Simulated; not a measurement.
{"series": "Cu in place of Pt at the dislocations of Pt", "what_changes": "the dislocation", "about": "These values are gathered from the members' own records, and the series may have further members that aren't given here. A pair of members is compared in the methods that have both. The methods disagree on it if two put it in opposite orders, each by more than any stated margin, and it's otherwise too close to tell if one is within that margin. Signs are counted likewise. A percentage is null where the mean size is within the margin. Agreement between methods doesn't show that they're right.", "quantities": [{"quantity": "the binding energy at the best place found, in eV (positive for attraction)", "methods_and_checks": ["Plane-wave PAW DFT, on periodic arrays of dislocations 1 to 4 nm apart. PBEsol relaxed the structures, or RPBE those of Fe, Co and Ni, and the other methods are single points. This kind of calculation narrowly missed its check against measurements. r²SCAN gave 9 of 13 bindings within a factor of 1.5 (median error 18%), while H in Al, N in Fe, O in Ta and Ag in Al were 36 to 70% too weak. Differences between like cases had 13 of 16 signs right, but a median error of 53%, where 50% was allowed. That covers only the hosts Al, Fe, Ni, Cu, Ag, Ta and W."], "members": [{"member": "1/2⟨110⟩ edge dislocation", "PBEsol": 0.04, "r²SCAN": 0.0, "RPBE": 0.01}, {"member": "1/2⟨110⟩ 60° dislocation", "PBEsol": 0.05, "r²SCAN": 0.01, "RPBE": 0.02}], "agreement": {"margin": 0.03, "all methods": {"on_each_member's_sign": {"agree": 0, "disagree": 0, "too_close_to_tell": 2}, "on_each_pair's_order": {"agree": 0, "disagree": 0, "too_close_to_tell": 1}}, "r²SCAN against PBEsol": {"on_each_member's_sign": {"agree": 0, "disagree": 0, "too_close_to_tell": 2}, "on_each_pair's_order": {"agree": 0, "disagree": 0, "too_close_to_tell": 1}, "mean_difference": -0.04, "mean_absolute_difference_as_percent_of_the_mean_size": 88.9, "mean_absolute_difference_in_changes_between_members_as_percent_of_their_mean_size": null}, "RPBE against PBEsol": {"on_each_member's_sign": {"agree": 0, "disagree": 0, "too_close_to_tell": 2}, "on_each_pair's_order": {"agree": 0, "disagree": 0, "too_close_to_tell": 1}, "mean_difference": -0.03, "mean_absolute_difference_as_percent_of_the_mean_size": 66.7, "mean_absolute_difference_in_changes_between_members_as_percent_of_their_mean_size": null}}}]}